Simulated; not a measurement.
{"formula": "RbLiAgBr3", "space_group": "P2_1/m", "property": "electric field gradients and quadrupole couplings", "method": {"name": "r²SCAN+rVV10", "program": "dft", "known_error": "In our tests on 74 crystals, 83 quadrupole couplings of various elements lay typically 10% from the measured ones, and within 25% four times in five, though small ones can be far off."}, "notes": ["The gradients are for atoms at rest. Vzz is the tensor's principal value of largest size. A coupling is the size of eQVzz/h, for the isotope's tabulated quadrupole moment Q (Stone, IAEA, INDC(NDS)-0833, 2021). A site's number counts its element's sites in the structure's order.", "The remaining notes are on the crystal's structure and ground state.", "r²SCAN+rVV10 puts Cu's and Ag's filled d levels too high, so such a compound's gap is typically 1 to 2 eV too narrow, and can close."], "caution": "Some of these results are doubtful; see the notes after them.", "values": {"sites": {"Rb": {"Vzz_1e21_V_per_m2": -1.36, "asymmetry": 0.4, "isotope": "87Rb", "quadrupole_coupling_size_MHz": 4.38, "highest_NQR_line_MHz": 2.25}, "Li": {"Vzz_1e21_V_per_m2": 0.04, "asymmetry": 0.4, "isotope": "7Li", "quadrupole_coupling_size_MHz": 0.038, "highest_NQR_line_MHz": 0.02}, "Ag": {"Vzz_1e21_V_per_m2": 3.13, "asymmetry": 0.08}, "Br1": {"Vzz_1e21_V_per_m2": 4.55, "asymmetry": 0.89, "Vzz_axis": "along b", "isotope": "79Br", "quadrupole_coupling_size_MHz": 33.9, "highest_NQR_line_MHz": 19.1}, "Br2": {"Vzz_1e21_V_per_m2": -8.02, "asymmetry": 0.95, "Vzz_axis": "at 68° to its shortest bond (to Ag)", "isotope": "79Br", "quadrupole_coupling_size_MHz": 59.9, "highest_NQR_line_MHz": 34.1}, "Br3": {"Vzz_1e21_V_per_m2": -4.16, "asymmetry": 0.44, "Vzz_axis": "towards a neighbouring Li", "isotope": "79Br", "quadrupole_coupling_size_MHz": 31.1, "highest_NQR_line_MHz": 16.0}}}, "structure": {"cell": {"a": 8.675, "b": 4.222, "c": 9.955, "beta": 109.85}, "sites": [["Rb", "2e", 0.2052, 0.25, 0.2426], ["Li", "2e", 0.1363, 0.25, 0.6279], ["Ag", "2e", 0.6321, 0.25, 0.0911], ["Br", "2e", 0.1278, 0.25, 0.88], ["Br", "2e", 0.5093, 0.25, 0.7967], ["Br", "2e", 0.8124, 0.25, 0.4897]], "relaxed_in": "r²SCAN+rVV10", "starting_structure": "a calculated one from the Alexandria database"}, "ground_state": {"method": "r²SCAN+rVV10", "program": "dft", "energy_above_hull_meV_per_atom": 30, "magnetic_order": "none"}, "notes_on_the_results": {"notes": ["By Löwdin's projections, Br1's p orbital along the axis of Vzz holds 1.88 electrons, and the two across it 1.91 each on average; Br2's p orbital along the axis of Vzz holds 1.91 electrons, and the two across it 1.85 each on average; Br3's p orbital along the axis of Vzz holds 1.93 electrons, and the two across it 1.91 each on average. These counts move charge from anions to cations, so they compare only between sites with like neighbours, and to about 0.03 electron. In our tests an imbalance of under 0.2 electron followed the gradient poorly.", "Where the asymmetry is near 1, Vzz's sign and axis say little."]}, "run_times": {"this_property": ["r²SCAN+rVV10 single point with electric field gradients (12 atoms, 120 k-points): 7 s on 16 vCPUs (Intel Xeon).", "r²SCAN+rVV10 single point (12 atoms, 120 k-points): 8 s on 16 vCPUs (Intel Xeon).", "Together these used 4.0 vCPU-minutes."]}}